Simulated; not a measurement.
{"formula": "FrPd2Cl8", "space_group": "P2/m", "property": "relaxed structure and formation energy", "method": {"name": "r²SCAN+rVV10", "program": "dft", "known_error": "On compounds with a large volume per atom in our tests, it missed measured formation enthalpies by 0.06 eV per atom and volumes by 1.7% on average."}, "notes": ["A learned potential took the relaxation's first steps, and DFT finished it. No distortion of lower symmetry was looked for, except any that an order of spins or orbitals brings, so the crystal may be unstable against one.", "The values with spin–orbit coupling rest on a further run, with no atom moved. All the others leave it out.", "The hull is built from a list of measured and predicted phases of these elements, in the same method. Most of those were relaxed by a learned potential and then loosely by DFT, which in a few left the potential's cell as it was.", "The states at the Fermi level are averaged over about 0.1 eV.", "A label such as Cl1 counts that element's sites, in the structure's order.", "Our list of phases has no other structure of this formula, so none was compared.", "Nearly all the compounds of Fr from which the hull is built are copies of like elements' compounds, so a missing competing phase is likelier than usual.", "Francium has no stable isotope, so this crystal is radioactive."], "caution": "Some of these results are doubtful; see the notes after them.", "values": {"formation_energy_eV_per_atom": -0.907, "energy_above_hull_meV_per_atom": 75, "band_gap_eV": 0.0, "states_at_fermi_level_per_eV_per_atom": 0.1, "unenhanced_sommerfeld_coefficient_mJ_per_K2_per_mol_of_atoms": 0.25, "density_g_per_cm3": 3.78, "volume_Å3_per_atom": 28.75, "magnetic_order": "none", "formation_energy_with_spin_orbit_eV_per_atom": -0.908, "band_gap_with_spin_orbit_eV": 0.0, "states_at_fermi_level_with_spin_orbit_per_eV_per_atom": 0.11, "dimensions_of_bonding": 3, "is_polar": false, "nearest_neighbours_Å": {"Pd–Cl": 2.29, "Fr–Cl": 3.55}, "neighbours": {"Fr": "8 Cl (4 at 3.55 and 4 at 3.56 Å) [distorted FrCl₈ cube; 4 more Cl at 4.51 Å]", "Pd": "6 Cl at 2.29 to 2.45 Å [PdCl₆ octahedron, angles 84 to 96°]", "Cl1": "2 Pd at 2.45 Å (167° apart)", "Cl2": "1 Pd at 2.29 Å and 2 Fr at 3.55 Å", "Cl3": "2 Pd at 2.35 and 2.36 Å (94° apart)", "Cl4": "1 Pd at 2.30 Å and 2 Fr at 3.56 Å"}, "shortest_distances_of_other_pairs_Å": {"Pd–Pd": 3.45}, "lowest_mixture_of_other_formulas": [{"formula": "PdCl3", "space_group": "C2/c", "share_of_atoms": 0.545, "formation_energy_eV_per_atom": -0.661, "structure_is_by_analogy": true}, {"formula": "Fr2PdCl6", "space_group": "Fm-3m", "share_of_atoms": 0.409, "formation_energy_eV_per_atom": -1.495, "structure_is_by_analogy": true}, {"formula": "Cl2", "space_group": "Cmce", "share_of_atoms": 0.045, "formation_energy_eV_per_atom": -0.207, "structure_is_from": "the Materials Project"}], "energy_above_that_mixture_meV_per_atom": 75}, "structure": {"cell": {"a": 6.4, "b": 4.863, "c": 10.182, "beta": 93.72}, "sites": [["Fr", "1a", 0, 0, 0], ["Pd", "2n", 0.4473, 0.5, 0.6639], ["Cl", "2m", 0.468, 0, 0.6878], ["Cl", "2n", 0.1409, 0.5, 0.7682], ["Cl", "2n", 0.2536, 0.5, 0.4603], ["Cl", "2n", 0.3575, 0.5, 0.138]], "relaxed_in": "r²SCAN+rVV10", "before_relaxation": {"source": "a guess, made by putting other elements into another crystal's structure, with its cell estimated from like compounds, by learned potentials and a fit to DFT's volumes", "space_group": "P2/m", "cell": {"a": 6.622, "b": 4.955, "c": 10.037, "beta": 94.75}, "sites": [["Fr", "1a", 0, 0, 0], ["Pd", "2n", 0.4526, 0.5, 0.668], ["Cl", "2m", 0.4512, 0, 0.6815], ["Cl", "2n", 0.1581, 0.5, 0.7757], ["Cl", "2n", 0.2606, 0.5, 0.4581], ["Cl", "2n", 0.3472, 0.5, 0.1328]]}}, "notes_on_the_results": {"notes": ["Through its 6 Cl, Pd shares an edge with 1 Pd, and corners with 2 Pd (Pd–Cl–Pd 167°). That count leaves out Fr.", "The formation energy is relative to bcc Fr (a calculated form, as the solid has never been made), fcc Pd (ferromagnetic in r²SCAN+rVV10, unlike the real metal; the moments lower that metal by about 10 meV per Pd atom) and Cl₂ molecules.", "The relaxed crystal is itself among the listed phases, one built by analogy with a form of CsPd₂Cl₈.", "Weak moments appear on a coarse mesh of k-points, but not on the finest.", "In our runs, under 1% of the halogen-rich crystals that began from a measured structure were metals without moments. So the real crystal may distort, split its valences or take moments, and have a gap, though HSE06 seldom opened one in such a metal's own structure."]}, "run_times": {"relaxation_and_ground_state": ["The learned potential PET-MAD, first guess at the structure, which DFT may not use (11 atoms): 9 s on 4 vCPUs (Intel Xeon).", "r²SCAN+rVV10 single point, 2 runs (11 atoms): 41 s (60 k-points, light settings) and 99 s (32 k-points, spin-polarised) on 4 vCPUs (Intel Xeon).", "r²SCAN+rVV10 single point, 13 runs (spin-polarised): from 11 s (11 atoms, 60 k-points, light settings) to 75 s (11 atoms, 280 k-points) on 16 vCPUs (Intel Xeon), summing to 8.3 min.", "r²SCAN+rVV10 relaxation (11 atoms, 120 k-points, spin-polarised, 10 steps): 4.4 min on 16 vCPUs (Intel Xeon).", "r²SCAN+rVV10 single point with band energies (11 atoms, 144 k-points, bands at 209 k-points): 38 s on 16 vCPUs (Intel Xeon).", "r²SCAN+rVV10 single point with density of states (11 atoms, 72 k-points, 576-point k-mesh for the density of states): 24 s on 16 vCPUs (Intel Xeon).", "r²SCAN+rVV10+SOC single point with density of states (11 atoms, 72 k-points, 576-point k-mesh for the density of states): 4.1 min on 16 vCPUs (Intel Xeon).", "Together these used 4.9 vCPU-hours."]}}